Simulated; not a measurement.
{"material": "amorphous Sc₀.₆B₀.₄O₁.₅ on GaN", "family": "amorphous insulators on GaN and silicon carbide", "design": {"channel": "GaN", "host": "Sc", "guest": "B", "share": 0.4, "nitrogen": 0}, "what": "one periodic stack of amorphous Sc₀.₆B₀.₄O₁.₅ and GaN(0001), with two interfaces", "formula": "Ga120Sc30B20H18N120O84", "method": "Quenched from the melt with the learned potential PET-MAD, and partly relaxed in r²SCAN with the channel's inner planes held. The barriers use this stack's line-up, HSE06 edges for the channel, and dielectric-dependent PBE0 edges for the vibrating glass. The channel is two mirrored halves, whose backs are capped with hydrogen and face each other across a gap.", "check_against_measurements": {"summary": "Barriers for holes were compared with 18 photoemission values from three groups, mostly of simple oxides on GaN. A change of insulator within one group's values was 0.63 eV off, against 1.03 eV for predicting no change, but among the metal oxides alone it was hardly better than predicting no change. Barriers for electrons failed the same check (1.6 eV off, no better than no change), and oxynitrides, the interface's own dipole and the other properties are unchecked.", "properties": {"barrier for holes": {"bar": "missed, with an error in a change of 0.63 eV, where 0.5 was allowed and predicting no change gives 1.03", "least_change_taken_as_resolved": "0.65 eV"}}, "failed": {"barrier for electrons": "an error in a change of 1.63 eV, against a bar of 0.50 and 1.60 for predicting no change"}}, "known_limit": "Against 12 measured cases on GaN and SiC, ten of this method's conduction edges were within about 0.8 eV, as often high as low. MgO's was about 3 eV too low, and that of an oxide of Al and Ti 1.5 eV too high. So a change in the barrier for electrons between insulators was no better than predicting none.", "caveats": ["By our own rule, a cell is partly crystallised if its cations' strongest Bragg peak is over half a perfect crystal's. Glassy ones have 0.15 to 0.4 of it, and some lie between.", "The hybrid's gaps of these glasses can miss those of real films by about 2 eV either way. Silica's is 9.9 eV against a measured 8.9 (Afanas'ev and Stesmans, 2000), and MgO's barriers on GaN are 2.3 eV for holes and 0.1 for electrons, against a measured 1.2 and 2.8 (Supardan and colleagues, 2019)."], "quench_ps": 13.8, "partly_crystallised": false, "strongest_bragg_peak_of_the_cations": 0.189, "barriers_ev": {"electrons": 2.576, "holes": 1.276}, "r2scan_gap_at_one_k_point_ev": 2.18, "largest_force_left_ev_angstrom": 0.339, "structure_from_learned_potential": {"lattice_angstrom": [[9.567, 5.524, 0.0], [-9.567, 5.524, 0.0], [0.0, 0.0, 45.917]], "sites_fractional": [["Ga", 0.0069, 0.4937, 0.6102], ["Ga", 0.1684, 0.8277, 0.6097], ["Ga", 0.0045, 0.9993, 0.6106], ["Ga", 0.1644, 0.3228, 0.6112], ["Ga", 0.3316, 0.6622, 0.6114], ["Ga", 0.3382, 0.1599, 0.6112], ["Ga", 0.5013, 0.4975, 0.6113], ["Ga", 0.6636, 0.8327, 0.6116], ["Ga", 0.4956, 0.9935, 0.6105], ["Ga", 0.6693, 0.3307, 0.6119], ["Ga", 0.8422, 0.6673, 0.6139], ["Ga", 0.8271, 0.1596, 0.6115], ["N", 0.1683, 0.6606, 0.5957], ["N", 0.3326, 0.9944, 0.5958], ["N", 0.1725, 0.1624, 0.5966], ["N", 0.3308, 0.493, 0.5982], ["N", 0.4973, 0.8289, 0.5967], ["N", 0.5027, 0.3314, 0.5977], ["N", 0.6711, 0.6669, 0.5991], ["N", 0.8345, 0.9962, 0.5978], ["N", 0.663, 0.1624, 0.5974], ["N", 0.8386, 0.4981, 0.5984], ["N", 0.0009, 0.8315, 0.5976], ["N", 0.9966, 0.3201, 0.5969], ["Ga", 0.1673, 0.6659, 0.554], ["Ga", 0.3333, 0.9995, 0.554], ["Ga", 0.1678, 0.1662, 0.5544], ["Ga", 0.3328, 0.4991, 0.555], ["Ga", 0.4994, 0.8328, 0.5544], ["Ga", 0.5002, 0.3329, 0.5549], ["Ga", 0.6679, 0.6672, 0.5555], ["Ga", 0.8335, 0.9997, 0.5549], ["Ga", 0.6662, 0.1663, 0.5547], ["Ga", 0.8342, 0.5001, 0.5552], ["Ga", 0.9997, 0.8328, 0.5548], ["Ga", 0.9995, 0.3312, 0.5544], ["N", 0.0, 0.5, 0.5406], ["N", 0.1667, 0.8333, 0.5406], ["N", 0.0, 0.0, 0.5406], ["N", 0.1667, 0.3333, 0.5406], ["N", 0.3333, 0.6667, 0.5406], ["N", 0.3333, 0.1667, 0.5406], ["N", 0.5, 0.5, 0.5406], ["N", 0.6667, 0.8333, 0.5406], ["N", 0.5, 0.0, 0.5406], ["N", 0.6667, 0.3333, 0.5406], ["N", 0.8333, 0.6667, 0.5406], ["N", 0.8333, 0.1667, 0.5406], ["Ga", 0.0, 0.5, 0.4979], ["Ga", 0.1667, 0.8333, 0.4979], ["Ga", 0.0, 0.0, 0.4979], ["Ga", 0.1667, 0.3333, 0.4979], ["Ga", 0.3333, 0.6667, 0.4979], ["Ga", 0.3333, 0.1667, 0.4979], ["Ga", 0.5, 0.5, 0.4979], ["Ga", 0.6667, 0.8333, 0.4979], ["Ga", 0.5, 0.0, 0.4979], ["Ga", 0.6667, 0.3333, 0.4979], ["Ga", 0.8333, 0.6667, 0.4979], ["Ga", 0.8333, 0.1667, 0.4979], ["N", 0.1667, 0.6667, 0.484], ["N", 0.3333, 1.0, 0.484], ["N", 0.1667, 0.1667, 0.484], ["N", 0.3333, 0.5, 0.484], ["N", 0.5, 0.8333, 0.484], ["N", 0.5, 0.3333, 0.484], ["N", 0.6667, 0.6667, 0.484], ["N", 0.8333, 1.0, 0.484], ["N", 0.6667, 0.1667, 0.484], ["N", 0.8333, 0.5, 0.484], ["N", 0.0, 0.8333, 0.484], ["N", 1.0, 0.3333, 0.484], ["Ga", 0.1667, 0.6667, 0.4414], ["Ga", 0.3333, 1.0, 0.4414], ["Ga", 0.1667, 0.1667, 0.4414], ["Ga", 0.3333, 0.5, 0.4414], ["Ga", 0.5, 0.8333, 0.4414], ["Ga", 0.5, 0.3333, 0.4414], ["Ga", 0.6667, 0.6667, 0.4414], ["Ga", 0.8333, 1.0, 0.4414], ["Ga", 0.6667, 0.1667, 0.4414], ["Ga", 0.8333, 0.5, 0.4414], ["Ga", 0.0, 0.8333, 0.4414], ["Ga", 1.0, 0.3333, 0.4414], ["N", 0.0, 0.5, 0.4274], ["N", 0.1667, 0.8333, 0.4274], ["N", 0.0, 0.0, 0.4274], ["N", 0.1667, 0.3333, 0.4274], ["N", 0.3333, 0.6667, 0.4274], ["N", 0.3333, 0.1667, 0.4274], ["N", 0.5, 0.5, 0.4274], ["N", 0.6667, 0.8333, 0.4274], ["N", 0.5, 0.0, 0.4274], ["N", 0.6667, 0.3333, 0.4274], ["N", 0.8333, 0.6667, 0.4274], ["N", 0.8333, 0.1667, 0.4274], ["Ga", 0.0, 0.5, 0.3848], ["Ga", 0.1667, 0.8333, 0.3848], ["Ga", 0.0, 0.0, 0.3848], ["Ga", 0.1667, 0.3333, 0.3848], ["Ga", 0.3333, 0.6667, 0.3848], ["Ga", 0.3333, 0.1667, 0.3848], ["Ga", 0.5, 0.5, 0.3848], ["Ga", 0.6667, 0.8333, 0.3848], ["Ga", 0.5, 0.0, 0.3848], ["Ga", 0.6667, 0.3333, 0.3848], ["Ga", 0.8333, 0.6667, 0.3848], ["Ga", 0.8333, 0.1667, 0.3848], ["N", 0.1667, 0.6667, 0.3709], ["N", 0.3333, 1.0, 0.3709], ["N", 0.1667, 0.1667, 0.3709], ["N", 0.3333, 0.5, 0.3709], ["N", 0.5, 0.8333, 0.3709], ["N", 0.5, 0.3333, 0.3709], ["N", 0.6667, 0.6667, 0.3709], ["N", 0.8333, 1.0, 0.3709], ["N", 0.6667, 0.1667, 0.3709], ["N", 0.8333, 0.5, 0.3709], ["N", 0.0, 0.8333, 0.3709], ["N", 1.0, 0.3333, 0.3709], ["H", 0.3333, 1.0, 0.3486], ["H", 0.1667, 0.1667, 0.3486], ["H", 0.3333, 0.5, 0.3486], ["H", 0.5, 0.8333, 0.3486], ["H", 0.6667, 0.6667, 0.3486], ["H", 0.6667, 0.1667, 0.3486], ["H", 0.8333, 0.5, 0.3486], ["H", 0.0, 0.8333, 0.3486], ["H", 1.0, 0.3333, 0.3486], ["Ga", 0.9959, 0.4918, 0.9972], ["Ga", 0.1654, 0.8327, 0.9984], ["Ga", 0.0043, 0.0032, 0.9996], ["Ga", 0.1723, 0.3355, 0.0017], ["Ga", 0.3301, 0.6632, 0.0004], ["Ga", 0.3359, 0.1682, 0.0018], ["Ga", 0.5004, 0.5024, 0.0027], ["Ga", 0.6621, 0.8376, 0.002], ["Ga", 0.4971, 0.996, 0.0014], ["Ga", 0.6642, 0.3331, 0.0001], ["Ga", 0.835, 0.6692, 0.0004], ["Ga", 0.8384, 0.1688, 0.0001], ["N", 0.161, 0.6627, 0.012], ["N", 0.3323, 0.9987, 0.0139], ["N", 0.1698, 0.1682, 0.0147], ["N", 0.3343, 0.5012, 0.0164], ["N", 0.4939, 0.8299, 0.0153], ["N", 0.5008, 0.336, 0.015], ["N", 0.6677, 0.6713, 0.014], ["N", 0.8346, 0.0004, 0.0135], ["N", 0.6672, 0.1655, 0.0132], ["N", 0.8326, 0.4991, 0.0128], ["N", 0.0018, 0.8352, 0.0141], ["N", 0.0043, 0.3335, 0.0142], ["Ga", 0.1654, 0.6659, 0.0555], ["Ga", 0.3327, 0.9991, 0.0566], ["Ga", 0.167, 0.1669, 0.0569], ["Ga", 0.3333, 0.5003, 0.0577], ["Ga", 0.4987, 0.8323, 0.0573], ["Ga", 0.5003, 0.3337, 0.0572], ["Ga", 0.6672, 0.6675, 0.0568], ["Ga", 0.8343, 0.0005, 0.0564], ["Ga", 0.667, 0.1666, 0.0562], ["Ga", 0.8338, 0.5, 0.0559], ["Ga", 0.0008, 0.8339, 0.0563], ["Ga", 0.0009, 0.3341, 0.0565], ["N", 0.0, 0.5, 0.0705], ["N", 0.1667, 0.8333, 0.0705], ["N", 0.0, 0.0, 0.0705], ["N", 0.1667, 0.3333, 0.0705], ["N", 0.3333, 0.6667, 0.0705], ["N", 0.3333, 0.1667, 0.0705], ["N", 0.5, 0.5, 0.0705], ["N", 0.6667, 0.8333, 0.0705], ["N", 0.5, 0.0, 0.0705], ["N", 0.6667, 0.3333, 0.0705], ["N", 0.8333, 0.6667, 0.0705], ["N", 0.8333, 0.1667, 0.0705], ["Ga", 0.0, 0.5, 0.1131], ["Ga", 0.1667, 0.8333, 0.1131], ["Ga", 0.0, 0.0, 0.1131], ["Ga", 0.1667, 0.3333, 0.1131], ["Ga", 0.3333, 0.6667, 0.1131], ["Ga", 0.3333, 0.1667, 0.1131], ["Ga", 0.5, 0.5, 0.1131], ["Ga", 0.6667, 0.8333, 0.1131], ["Ga", 0.5, 0.0, 0.1131], ["Ga", 0.6667, 0.3333, 0.1131], ["Ga", 0.8333, 0.6667, 0.1131], ["Ga", 0.8333, 0.1667, 0.1131], ["N", 0.1667, 0.6667, 0.1271], ["N", 0.3333, 1.0, 0.1271], ["N", 0.1667, 0.1667, 0.1271], ["N", 0.3333, 0.5, 0.1271], ["N", 0.5, 0.8333, 0.1271], ["N", 0.5, 0.3333, 0.1271], ["N", 0.6667, 0.6667, 0.1271], ["N", 0.8333, 1.0, 0.1271], ["N", 0.6667, 0.1667, 0.1271], ["N", 0.8333, 0.5, 0.1271], ["N", 0.0, 0.8333, 0.1271], ["N", 1.0, 0.3333, 0.1271], ["Ga", 0.1667, 0.6667, 0.1697], ["Ga", 0.3333, 1.0, 0.1697], ["Ga", 0.1667, 0.1667, 0.1697], ["Ga", 0.3333, 0.5, 0.1697], ["Ga", 0.5, 0.8333, 0.1697], ["Ga", 0.5, 0.3333, 0.1697], ["Ga", 0.6667, 0.6667, 0.1697], ["Ga", 0.8333, 1.0, 0.1697], ["Ga", 0.6667, 0.1667, 0.1697], ["Ga", 0.8333, 0.5, 0.1697], ["Ga", 0.0, 0.8333, 0.1697], ["Ga", 1.0, 0.3333, 0.1697], ["N", 0.0, 0.5, 0.1836], ["N", 0.1667, 0.8333, 0.1836], ["N", 0.0, 0.0, 0.1836], ["N", 0.1667, 0.3333, 0.1836], ["N", 0.3333, 0.6667, 0.1836], ["N", 0.3333, 0.1667, 0.1836], ["N", 0.5, 0.5, 0.1836], ["N", 0.6667, 0.8333, 0.1836], ["N", 0.5, 0.0, 0.1836], ["N", 0.6667, 0.3333, 0.1836], ["N", 0.8333, 0.6667, 0.1836], ["N", 0.8333, 0.1667, 0.1836], ["Ga", 0.0, 0.5, 0.2262], ["Ga", 0.1667, 0.8333, 0.2262], ["Ga", 0.0, 0.0, 0.2262], ["Ga", 0.1667, 0.3333, 0.2262], ["Ga", 0.3333, 0.6667, 0.2262], ["Ga", 0.3333, 0.1667, 0.2262], ["Ga", 0.5, 0.5, 0.2262], ["Ga", 0.6667, 0.8333, 0.2262], ["Ga", 0.5, 0.0, 0.2262], ["Ga", 0.6667, 0.3333, 0.2262], ["Ga", 0.8333, 0.6667, 0.2262], ["Ga", 0.8333, 0.1667, 0.2262], ["N", 0.1667, 0.6667, 0.2402], ["N", 0.3333, 1.0, 0.2402], ["N", 0.1667, 0.1667, 0.2402], ["N", 0.3333, 0.5, 0.2402], ["N", 0.5, 0.8333, 0.2402], ["N", 0.5, 0.3333, 0.2402], ["N", 0.6667, 0.6667, 0.2402], ["N", 0.8333, 1.0, 0.2402], ["N", 0.6667, 0.1667, 0.2402], ["N", 0.8333, 0.5, 0.2402], ["N", 0.0, 0.8333, 0.2402], ["N", 1.0, 0.3333, 0.2402], ["H", 0.3333, 1.0, 0.2624], ["H", 0.1667, 0.1667, 0.2624], ["H", 0.3333, 0.5, 0.2624], ["H", 0.5, 0.8333, 0.2624], ["H", 0.6667, 0.6667, 0.2624], ["H", 0.6667, 0.1667, 0.2624], ["H", 0.8333, 0.5, 0.2624], ["H", 0.0, 0.8333, 0.2624], ["H", 1.0, 0.3333, 0.2624], ["Sc", 0.4492, 0.8133, 0.6803], ["O", 0.3647, 0.173, 0.9611], ["Sc", 0.6739, 0.702, 0.9406], ["O", 0.3681, 0.3571, 0.7037], ["Sc", 0.2957, 0.6542, 0.7372], ["Sc", 0.585, 0.5192, 0.8068], ["O", 0.8149, 0.2275, 0.7175], ["O", 0.7904, 0.1357, 0.6519], ["O", 0.1648, 0.5319, 0.8111], ["O", 0.474, 0.1121, 0.6932], ["O", 0.1323, 0.9058, 0.7046], ["O", 0.3983, 0.5544, 0.8112], ["O", 0.6826, 0.6077, 0.7128], ["Sc", 0.6759, 0.5101, 0.6705], ["O", 0.6784, 0.3418, 0.6524], ["O", 0.0954, 0.5672, 0.7483], ["Sc", 0.5067, 0.7706, 0.8106], ["O", 0.6178, 0.6212, 0.768], ["O", 0.4627, 0.7739, 0.7659], ["B", 0.0628, 0.4688, 0.6742], ["O", 0.088, 0.6976, 0.811], ["B", 0.8971, 0.3076, 0.9457], ["O", 0.6045, 0.5636, 0.8489], ["B", 0.2552, 0.4786, 0.8107], ["O", 0.1887, 0.3361, 0.8078], ["Sc", 0.6785, 0.7626, 0.8667], ["O", 0.3613, 0.6608, 0.6512], ["O", 0.8547, 0.6593, 0.6547], ["Sc", 0.5471, 0.4427, 0.8818], ["O", 0.4904, 0.1698, 0.9214], ["O", 0.1731, 0.0116, 0.9132], ["O", 0.8679, 0.2896, 0.9155], ["Sc", 0.0751, 0.1373, 0.8275], ["O", 0.6357, 0.8566, 0.9611], ["O", 0.0607, 0.9448, 0.8397], ["O", 0.3136, 0.9036, 0.889], ["O", 0.2408, 0.4162, 0.8733], ["O", 0.8342, 0.8624, 0.9199], ["O", 0.5163, 0.9185, 0.7249], ["O", 0.1572, 0.1322, 0.6942], ["O", 0.1409, 0.4331, 0.6926], ["O", 0.5087, 0.5011, 0.6519], ["O", 0.4717, 0.9913, 0.6517], ["Sc", 0.6645, 0.1956, 0.9015], ["B", 0.589, 0.9419, 0.9479], ["O", 0.4846, 0.5301, 0.9621], ["O", 0.7955, 0.9769, 0.8723], ["B", 0.7513, 0.5373, 0.7227], ["O", 0.8571, 0.6122, 0.7419], ["O", 0.2689, 0.7713, 0.7035], ["B", 0.8302, 0.8767, 0.8051], ["O", 0.0509, 0.2017, 0.9097], ["Sc", 0.7935, 0.7657, 0.7489], ["Sc", 0.3178, 0.9628, 0.9293], ["Sc", 0.3369, 0.4892, 0.673], ["O", 0.0423, 0.0307, 0.9606], ["B", 0.2859, 0.2229, 0.709], ["Sc", 0.0445, 0.3516, 0.8822], ["O", 0.6448, 0.0067, 0.9225], ["Sc", 0.0065, 0.3843, 0.7282], ["O", 0.1662, 0.1052, 0.7908], ["B", 0.3462, 0.5037, 0.9598], ["O", 0.2384, 0.3633, 0.9621], ["O", 0.9593, 0.2322, 0.8489], ["O", 0.7286, 0.2885, 0.8258], ["O", 0.2243, 0.1962, 0.8608], ["B", 0.5623, 0.8666, 0.7466], ["Sc", 0.1912, 0.1876, 0.9333], ["Sc", 0.8514, 0.0445, 0.9127], ["Sc", 0.6921, 0.239, 0.688], ["O", 0.1689, 0.7979, 0.648], ["O", 0.9876, 0.7142, 0.9026], ["B", 0.4976, 0.2257, 0.9485], ["O", 0.5266, 0.3017, 0.8329], ["O", 0.1648, 0.8421, 0.9584], ["Sc", 0.8519, 0.07, 0.7277], ["B", 0.1286, 0.1506, 0.6627], ["O", 0.4608, 0.1372, 0.7646], ["B", 0.7506, 0.0033, 0.6633], ["O", 0.7043, 0.7783, 0.8176], ["O", 0.6228, 0.3107, 0.9607], ["O", 0.4342, 0.3435, 0.7661], ["O", 0.8735, 0.0147, 0.8105], ["O", 0.3223, 0.7614, 0.8247], ["Sc", 0.0665, 0.7222, 0.681], ["B", 0.7886, 0.3888, 0.8026], ["Sc", 0.3241, 0.9529, 0.7289], ["O", 0.8736, 0.3807, 0.7831], ["Sc", 0.1415, 0.9175, 0.7998], ["O", 0.5255, 0.7897, 0.8568], ["O", 0.7936, 0.9917, 0.6896], ["B", 0.2679, 0.3121, 0.8783], ["O", 0.6496, 0.879, 0.6504], ["O", 0.2156, 0.875, 0.7635], ["O", 0.4848, 0.9601, 0.9609], ["O", 0.9542, 0.4347, 0.9588], ["O", 0.0319, 0.2282, 0.7442], ["O", 0.6134, 0.6175, 0.903], ["Sc", 0.4343, 0.9077, 0.8564], ["B", 0.4097, 0.2184, 0.7558], ["Sc", 0.4767, 0.5201, 0.7366], ["O", 0.194, 0.2831, 0.6519], ["O", 0.2916, 0.4786, 0.7514], ["O", 0.9593, 0.9509, 0.7249], ["O", 0.9778, 0.5058, 0.6887], ["O", 0.7066, 0.4123, 0.7094], ["O", 0.034, 0.0308, 0.6508], ["B", 0.646, 0.3204, 0.8455], ["O", 0.3023, 0.1561, 0.7332], ["B", 0.4286, 0.0799, 0.6644], ["O", 0.4326, 0.6395, 0.7059], ["Sc", 0.9992, 0.8508, 0.9363], ["Sc", 0.2104, 0.0047, 0.8671], ["B", 0.1923, 0.6666, 0.8161], ["Sc", 0.7659, 0.0825, 0.8396], ["Sc", 0.9709, 0.5887, 0.7755], ["O", 0.614, 0.0916, 0.8664], ["O", 0.7005, 0.8978, 0.7496], ["O", 0.0484, 0.5419, 0.8813], ["O", 0.3534, 0.3216, 0.9019], ["Sc", 0.2009, 0.2757, 0.7678], ["O", 0.3313, 0.0066, 0.8311], ["O", 0.83, 0.6945, 0.9612], ["Sc", 0.5002, 0.1185, 0.8077], ["O", 0.5762, 0.9905, 0.8137], ["O", 0.9029, 0.8336, 0.7869], ["O", 0.8592, 0.1832, 0.9601], ["B", 0.0174, 0.628, 0.8919], ["O", 0.681, 0.3611, 0.874], ["O", 0.3595, 0.1361, 0.6509], ["O", 0.7635, 0.4984, 0.8019], ["O", 0.0764, 0.468, 0.6452], ["B", 0.07, 0.98, 0.709], ["O", 0.319, 0.6102, 0.9616]]}, "structure_after_r2scan": {"lattice_angstrom": [[9.567, 5.524, 0.0], [-9.567, 5.524, 0.0], [0.0, 0.0, 45.917]], "sites_fractional": [["Ga", 0.0063, 0.4968, 0.6122], ["Ga", 0.1651, 0.8309, 0.6106], ["Ga", 0.0034, 0.0013, 0.6111], ["Ga", 0.1638, 0.3257, 0.611], ["Ga", 0.3333, 0.668, 0.611], ["Ga", 0.3383, 0.1626, 0.6113], ["Ga", 0.4978, 0.4997, 0.611], ["Ga", 0.6659, 0.8351, 0.61], ["Ga", 0.4951, 0.9973, 0.6099], ["Ga", 0.67, 0.3341, 0.6124], ["Ga", 0.8343, 0.6676, 0.613], ["Ga", 0.8298, 0.1621, 0.611], ["N", 0.1668, 0.6643, 0.5969], ["N", 0.3309, 0.9962, 0.5958], ["N", 0.1724, 0.165, 0.597], ["N", 0.3284, 0.4964, 0.5979], ["N", 0.4988, 0.8335, 0.5964], ["N", 0.5028, 0.334, 0.5977], ["N", 0.6656, 0.6673, 0.5976], ["N", 0.8361, 0.9995, 0.597], ["N", 0.6645, 0.1655, 0.5975], ["N", 0.839, 0.5003, 0.5987], ["N", 0.9979, 0.8331, 0.5976], ["N", 0.9979, 0.3257, 0.5973], ["Ga", 0.1667, 0.6664, 0.5547], ["Ga", 0.3328, 0.9995, 0.5541], ["Ga", 0.1678, 0.1664, 0.5546], ["Ga", 0.3325, 0.4995, 0.5549], ["Ga", 0.4996, 0.8334, 0.5542], ["Ga", 0.5005, 0.3333, 0.5551], ["Ga", 0.667, 0.6669, 0.555], ["Ga", 0.8341, 0.0002, 0.5546], ["Ga", 0.6663, 0.167, 0.5548], ["Ga", 0.8345, 0.5003, 0.5556], ["Ga", 0.9993, 0.8332, 0.555], ["Ga", 0.9997, 0.3324, 0.5547], ["N", 0.0, 0.5, 0.5406], ["N", 0.1667, 0.8333, 0.5406], ["N", 0.0, 0.0, 0.5406], ["N", 0.1667, 0.3333, 0.5406], ["N", 0.3333, 0.6667, 0.5406], ["N", 0.3333, 0.1667, 0.5406], ["N", 0.5, 0.5, 0.5406], ["N", 0.6667, 0.8333, 0.5406], ["N", 0.5, 0.0, 0.5406], ["N", 0.6667, 0.3333, 0.5406], ["N", 0.8333, 0.6667, 0.5406], ["N", 0.8333, 0.1667, 0.5406], ["Ga", 0.0, 0.5, 0.4979], ["Ga", 0.1667, 0.8333, 0.4979], ["Ga", 0.0, 0.0, 0.4979], ["Ga", 0.1667, 0.3333, 0.4979], ["Ga", 0.3333, 0.6667, 0.4979], ["Ga", 0.3333, 0.1667, 0.4979], ["Ga", 0.5, 0.5, 0.4979], ["Ga", 0.6667, 0.8333, 0.4979], ["Ga", 0.5, 0.0, 0.4979], ["Ga", 0.6667, 0.3333, 0.4979], ["Ga", 0.8333, 0.6667, 0.4979], ["Ga", 0.8333, 0.1667, 0.4979], ["N", 0.1667, 0.6667, 0.484], ["N", 0.3333, 1.0, 0.484], ["N", 0.1667, 0.1667, 0.484], ["N", 0.3333, 0.5, 0.484], ["N", 0.5, 0.8333, 0.484], ["N", 0.5, 0.3333, 0.484], ["N", 0.6667, 0.6667, 0.484], ["N", 0.8333, 1.0, 0.484], ["N", 0.6667, 0.1667, 0.484], ["N", 0.8333, 0.5, 0.484], ["N", 0.0, 0.8333, 0.484], ["N", 1.0, 0.3333, 0.484], ["Ga", 0.1667, 0.6667, 0.4414], ["Ga", 0.3333, 1.0, 0.4414], ["Ga", 0.1667, 0.1667, 0.4414], ["Ga", 0.3333, 0.5, 0.4414], ["Ga", 0.5, 0.8333, 0.4414], ["Ga", 0.5, 0.3333, 0.4414], ["Ga", 0.6667, 0.6667, 0.4414], ["Ga", 0.8333, 1.0, 0.4414], ["Ga", 0.6667, 0.1667, 0.4414], ["Ga", 0.8333, 0.5, 0.4414], ["Ga", 0.0, 0.8333, 0.4414], ["Ga", 1.0, 0.3333, 0.4414], ["N", 0.0, 0.5, 0.4274], ["N", 0.1667, 0.8333, 0.4274], ["N", 0.0, 0.0, 0.4274], ["N", 0.1667, 0.3333, 0.4274], ["N", 0.3333, 0.6667, 0.4274], ["N", 0.3333, 0.1667, 0.4274], ["N", 0.5, 0.5, 0.4274], ["N", 0.6667, 0.8333, 0.4274], ["N", 0.5, 0.0, 0.4274], ["N", 0.6667, 0.3333, 0.4274], ["N", 0.8333, 0.6667, 0.4274], ["N", 0.8333, 0.1667, 0.4274], ["Ga", 0.0, 0.5, 0.3848], ["Ga", 0.1667, 0.8333, 0.3848], ["Ga", 0.0, 0.0, 0.3848], ["Ga", 0.1667, 0.3333, 0.3848], ["Ga", 0.3333, 0.6667, 0.3848], ["Ga", 0.3333, 0.1667, 0.3848], ["Ga", 0.5, 0.5, 0.3848], ["Ga", 0.6667, 0.8333, 0.3848], ["Ga", 0.5, 0.0, 0.3848], ["Ga", 0.6667, 0.3333, 0.3848], ["Ga", 0.8333, 0.6667, 0.3848], ["Ga", 0.8333, 0.1667, 0.3848], ["N", 0.1667, 0.6667, 0.3709], ["N", 0.3333, 1.0, 0.3709], ["N", 0.1667, 0.1667, 0.3709], ["N", 0.3333, 0.5, 0.3709], ["N", 0.5, 0.8333, 0.3709], ["N", 0.5, 0.3333, 0.3709], ["N", 0.6667, 0.6667, 0.3709], ["N", 0.8333, 1.0, 0.3709], ["N", 0.6667, 0.1667, 0.3709], ["N", 0.8333, 0.5, 0.3709], ["N", 0.0, 0.8333, 0.3709], ["N", 1.0, 0.3333, 0.3709], ["H", 0.3333, 1.0, 0.3486], ["H", 0.1667, 0.1667, 0.3486], ["H", 0.3333, 0.5, 0.3486], ["H", 0.5, 0.8333, 0.3486], ["H", 0.6667, 0.6667, 0.3486], ["H", 0.6667, 0.1667, 0.3486], ["H", 0.8333, 0.5, 0.3486], ["H", 0.0, 0.8333, 0.3486], ["H", 1.0, 0.3333, 0.3486], ["Ga", 0.9957, 0.4919, 0.9963], ["Ga", 0.1668, 0.8339, 0.998], ["Ga", 0.0061, 0.0052, 0.9994], ["Ga", 0.1739, 0.3367, 0.0014], ["Ga", 0.3306, 0.664, 0.9998], ["Ga", 0.3375, 0.1692, 0.001], ["Ga", 0.5025, 0.5042, 0.002], ["Ga", 0.6631, 0.8389, 0.001], ["Ga", 0.4988, 0.9974, 0.0007], ["Ga", 0.665, 0.3341, 0.9996], ["Ga", 0.836, 0.6706, 0.9998], ["Ga", 0.8383, 0.1701, 0.9994], ["N", 0.1615, 0.6628, 0.0116], ["N", 0.3341, 0.0, 0.0136], ["N", 0.1723, 0.1702, 0.0145], ["N", 0.3362, 0.5028, 0.0161], ["N", 0.4949, 0.831, 0.0148], ["N", 0.5018, 0.3374, 0.0146], ["N", 0.6689, 0.6729, 0.0137], ["N", 0.8355, 0.0019, 0.0131], ["N", 0.6678, 0.1669, 0.0131], ["N", 0.8337, 0.5003, 0.0124], ["N", 0.0031, 0.8363, 0.0137], ["N", 0.0053, 0.3344, 0.0137], ["Ga", 0.1653, 0.6657, 0.0552], ["Ga", 0.3329, 0.9994, 0.0563], ["Ga", 0.1674, 0.1673, 0.0568], ["Ga", 0.3335, 0.5005, 0.0575], ["Ga", 0.4988, 0.8325, 0.057], ["Ga", 0.5002, 0.3339, 0.0569], ["Ga", 0.6674, 0.6678, 0.0565], ["Ga", 0.8342, 0.0006, 0.0561], ["Ga", 0.6669, 0.1667, 0.0561], ["Ga", 0.8339, 0.5001, 0.0556], ["Ga", 0.0008, 0.8339, 0.0561], ["Ga", 0.001, 0.3341, 0.0562], ["N", 0.0, 0.5, 0.0705], ["N", 0.1667, 0.8333, 0.0705], ["N", 0.0, 0.0, 0.0705], ["N", 0.1667, 0.3333, 0.0705], ["N", 0.3333, 0.6667, 0.0705], ["N", 0.3333, 0.1667, 0.0705], ["N", 0.5, 0.5, 0.0705], ["N", 0.6667, 0.8333, 0.0705], ["N", 0.5, 0.0, 0.0705], ["N", 0.6667, 0.3333, 0.0705], ["N", 0.8333, 0.6667, 0.0705], ["N", 0.8333, 0.1667, 0.0705], ["Ga", 0.0, 0.5, 0.1131], ["Ga", 0.1667, 0.8333, 0.1131], ["Ga", 0.0, 0.0, 0.1131], ["Ga", 0.1667, 0.3333, 0.1131], ["Ga", 0.3333, 0.6667, 0.1131], ["Ga", 0.3333, 0.1667, 0.1131], ["Ga", 0.5, 0.5, 0.1131], ["Ga", 0.6667, 0.8333, 0.1131], ["Ga", 0.5, 0.0, 0.1131], ["Ga", 0.6667, 0.3333, 0.1131], ["Ga", 0.8333, 0.6667, 0.1131], ["Ga", 0.8333, 0.1667, 0.1131], ["N", 0.1667, 0.6667, 0.1271], ["N", 0.3333, 1.0, 0.1271], ["N", 0.1667, 0.1667, 0.1271], ["N", 0.3333, 0.5, 0.1271], ["N", 0.5, 0.8333, 0.1271], ["N", 0.5, 0.3333, 0.1271], ["N", 0.6667, 0.6667, 0.1271], ["N", 0.8333, 1.0, 0.1271], ["N", 0.6667, 0.1667, 0.1271], ["N", 0.8333, 0.5, 0.1271], ["N", 0.0, 0.8333, 0.1271], ["N", 1.0, 0.3333, 0.1271], ["Ga", 0.1667, 0.6667, 0.1697], ["Ga", 0.3333, 1.0, 0.1697], ["Ga", 0.1667, 0.1667, 0.1697], ["Ga", 0.3333, 0.5, 0.1697], ["Ga", 0.5, 0.8333, 0.1697], ["Ga", 0.5, 0.3333, 0.1697], ["Ga", 0.6667, 0.6667, 0.1697], ["Ga", 0.8333, 1.0, 0.1697], ["Ga", 0.6667, 0.1667, 0.1697], ["Ga", 0.8333, 0.5, 0.1697], ["Ga", 0.0, 0.8333, 0.1697], ["Ga", 1.0, 0.3333, 0.1697], ["N", 0.0, 0.5, 0.1836], ["N", 0.1667, 0.8333, 0.1836], ["N", 0.0, 0.0, 0.1836], ["N", 0.1667, 0.3333, 0.1836], ["N", 0.3333, 0.6667, 0.1836], ["N", 0.3333, 0.1667, 0.1836], ["N", 0.5, 0.5, 0.1836], ["N", 0.6667, 0.8333, 0.1836], ["N", 0.5, 0.0, 0.1836], ["N", 0.6667, 0.3333, 0.1836], ["N", 0.8333, 0.6667, 0.1836], ["N", 0.8333, 0.1667, 0.1836], ["Ga", 0.0, 0.5, 0.2262], ["Ga", 0.1667, 0.8333, 0.2262], ["Ga", 0.0, 0.0, 0.2262], ["Ga", 0.1667, 0.3333, 0.2262], ["Ga", 0.3333, 0.6667, 0.2262], ["Ga", 0.3333, 0.1667, 0.2262], ["Ga", 0.5, 0.5, 0.2262], ["Ga", 0.6667, 0.8333, 0.2262], ["Ga", 0.5, 0.0, 0.2262], ["Ga", 0.6667, 0.3333, 0.2262], ["Ga", 0.8333, 0.6667, 0.2262], ["Ga", 0.8333, 0.1667, 0.2262], ["N", 0.1667, 0.6667, 0.2402], ["N", 0.3333, 1.0, 0.2402], ["N", 0.1667, 0.1667, 0.2402], ["N", 0.3333, 0.5, 0.2402], ["N", 0.5, 0.8333, 0.2402], ["N", 0.5, 0.3333, 0.2402], ["N", 0.6667, 0.6667, 0.2402], ["N", 0.8333, 1.0, 0.2402], ["N", 0.6667, 0.1667, 0.2402], ["N", 0.8333, 0.5, 0.2402], ["N", 0.0, 0.8333, 0.2402], ["N", 1.0, 0.3333, 0.2402], ["H", 0.3333, 1.0, 0.2624], ["H", 0.1667, 0.1667, 0.2624], ["H", 0.3333, 0.5, 0.2624], ["H", 0.5, 0.8333, 0.2624], ["H", 0.6667, 0.6667, 0.2624], ["H", 0.6667, 0.1667, 0.2624], ["H", 0.8333, 0.5, 0.2624], ["H", 0.0, 0.8333, 0.2624], ["H", 1.0, 0.3333, 0.2624], ["Sc", 0.4675, 0.8275, 0.6795], ["O", 0.369, 0.1736, 0.9602], ["Sc", 0.6782, 0.704, 0.9388], ["O", 0.3592, 0.3739, 0.7038], ["Sc", 0.271, 0.6506, 0.7328], ["Sc", 0.562, 0.4781, 0.8043], ["O", 0.84, 0.2549, 0.7151], ["O", 0.8, 0.1368, 0.6513], ["O", 0.1467, 0.5272, 0.8119], ["O", 0.4757, 0.1177, 0.6929], ["O", 0.1274, 0.927, 0.7119], ["O", 0.3761, 0.5398, 0.8083], ["O", 0.6585, 0.605, 0.7143], ["Sc", 0.6552, 0.5097, 0.6708], ["O", 0.6735, 0.3428, 0.653], ["O", 0.0843, 0.5914, 0.7479], ["Sc", 0.4973, 0.7522, 0.8082], ["O", 0.6111, 0.6203, 0.7704], ["O", 0.4485, 0.744, 0.7609], ["B", 0.0569, 0.4963, 0.6769], ["O", 0.0835, 0.7024, 0.8071], ["B", 0.8899, 0.3074, 0.9449], ["O", 0.5808, 0.5361, 0.8458], ["B", 0.2342, 0.4705, 0.8106], ["O", 0.1613, 0.3277, 0.8078], ["Sc", 0.6644, 0.747, 0.8628], ["O", 0.3591, 0.6758, 0.6509], ["O", 0.8127, 0.6593, 0.6523], ["Sc", 0.547, 0.4346, 0.8815], ["O", 0.4959, 0.1799, 0.9199], ["O", 0.1797, 0.0181, 0.9133], ["O", 0.8598, 0.2898, 0.9145], ["Sc", 0.0703, 0.1404, 0.8303], ["O", 0.6365, 0.8567, 0.9602], ["O", 0.0578, 0.9475, 0.8422], ["O", 0.3214, 0.9091, 0.8891], ["O", 0.2308, 0.412, 0.8708], ["O", 0.8403, 0.8697, 0.9206], ["O", 0.5287, 0.9706, 0.7399], ["O", 0.1494, 0.1455, 0.6947], ["O", 0.14, 0.4741, 0.6972], ["O", 0.4885, 0.4997, 0.6512], ["O", 0.4732, 0.9979, 0.6509], ["Sc", 0.6584, 0.1868, 0.8982], ["B", 0.5925, 0.9438, 0.9469], ["O", 0.488, 0.5325, 0.9612], ["O", 0.7839, 0.9557, 0.8692], ["B", 0.736, 0.5417, 0.7227], ["O", 0.8473, 0.6229, 0.7404], ["O", 0.2942, 0.8101, 0.7049], ["B", 0.8323, 0.8804, 0.805], ["O", 0.0483, 0.2008, 0.909], ["Sc", 0.7797, 0.7663, 0.7497], ["Sc", 0.3238, 0.9684, 0.9295], ["Sc", 0.3217, 0.4985, 0.6729], ["O", 0.0503, 0.0349, 0.9609], ["B", 0.2787, 0.2401, 0.7094], ["Sc", 0.0396, 0.3536, 0.8828], ["O", 0.6432, 0.0017, 0.9206], ["Sc", 0.0091, 0.3833, 0.7384], ["O", 0.1602, 0.1043, 0.793], ["B", 0.3494, 0.5063, 0.9593], ["O", 0.2412, 0.366, 0.9618], ["O", 0.9439, 0.2195, 0.8521], ["O", 0.7358, 0.2772, 0.8218], ["O", 0.2385, 0.2037, 0.8598], ["B", 0.5539, 0.8724, 0.7505], ["Sc", 0.1904, 0.1917, 0.9329], ["Sc", 0.8468, 0.0399, 0.9078], ["Sc", 0.6944, 0.2502, 0.6892], ["O", 0.1591, 0.8221, 0.6494], ["O", 0.9981, 0.7267, 0.9015], ["B", 0.5025, 0.2311, 0.9477], ["O", 0.5215, 0.2737, 0.8218], ["O", 0.169, 0.8449, 0.9581], ["Sc", 0.8244, 0.0713, 0.7266], ["B", 0.119, 0.1609, 0.6633], ["O", 0.4932, 0.1879, 0.7583], ["B", 0.7237, 0.0058, 0.6628], ["O", 0.7059, 0.7871, 0.8176], ["O", 0.6265, 0.3164, 0.9602], ["O", 0.42, 0.3584, 0.7672], ["O", 0.8791, 0.0195, 0.8093], ["O", 0.3176, 0.7605, 0.8192], ["Sc", 0.0977, 0.7602, 0.6864], ["B", 0.7859, 0.3704, 0.7983], ["Sc", 0.3563, 0.9944, 0.7313], ["O", 0.8766, 0.3765, 0.7775], ["Sc", 0.1358, 0.9198, 0.8036], ["O", 0.5071, 0.7694, 0.8538], ["O", 0.6842, 0.9927, 0.6916], ["B", 0.2685, 0.317, 0.8773], ["O", 0.6569, 0.8781, 0.649], ["O", 0.2845, 0.9406, 0.7717], ["O", 0.4916, 0.9674, 0.96], ["O", 0.9544, 0.4364, 0.9576], ["O", 0.0045, 0.2035, 0.7478], ["O", 0.6296, 0.6171, 0.9004], ["Sc", 0.4253, 0.8973, 0.8542], ["B", 0.4168, 0.2475, 0.7539], ["Sc", 0.4584, 0.5416, 0.7399], ["O", 0.1833, 0.2928, 0.6525], ["O", 0.2475, 0.4629, 0.7491], ["O", 0.9271, 0.9569, 0.7169], ["O", 0.9814, 0.5531, 0.6867], ["O", 0.6983, 0.4182, 0.7096], ["O", 0.0276, 0.0399, 0.6514], ["B", 0.6327, 0.2936, 0.8381], ["O", 0.3011, 0.177, 0.7334], ["B", 0.4303, 0.086, 0.664], ["O", 0.4286, 0.6526, 0.705], ["Sc", 0.0041, 0.856, 0.9365], ["Sc", 0.2158, 0.0089, 0.8683], ["B", 0.1842, 0.6659, 0.8131], ["Sc", 0.7556, 0.0709, 0.8369], ["Sc", 0.9466, 0.5905, 0.7748], ["O", 0.6099, 0.0728, 0.8644], ["O", 0.6905, 0.8946, 0.7503], ["O", 0.0502, 0.548, 0.8806], ["O", 0.3524, 0.3326, 0.9017], ["Sc", 0.1835, 0.2633, 0.769], ["O", 0.3207, 0.9952, 0.8318], ["O", 0.8322, 0.6971, 0.9605], ["Sc", 0.4553, 0.0645, 0.7972], ["O", 0.5667, 0.9742, 0.8099], ["O", 0.9018, 0.8325, 0.7866], ["O", 0.8493, 0.1837, 0.9595], ["B", 0.0246, 0.6365, 0.8916], ["O", 0.6533, 0.3318, 0.8672], ["O", 0.3604, 0.1422, 0.6509], ["O", 0.7541, 0.4773, 0.7976], ["O", 0.0658, 0.468, 0.6483], ["B", 0.0568, 0.9944, 0.7089], ["O", 0.3226, 0.6129, 0.961]]}, "definitions": "The barrier for holes is the channel's valence edge less the insulator's, and that for electrons is the insulator's conduction edge less the channel's. By our own rule, the glass's valence edge passes over one filled level for every 20 anions, which in oxides usually puts it 0.2 to 0.7 eV under the highest, and with nitrogen can put it further. Its conduction edge passes over up to as many empty levels that are spread over fewer than ten atoms.", "run_times": ["r²SCAN and HSE06 on the channel's crystal (4 atoms): 11 s on 16 vCPUs (Intel Xeon).", "melt, quench and vibrations of the glass with PET-MAD, 6 runs (115 atoms): 1,455 to 3,035 s each on 4 vCPUs (AMD EPYC, Intel Xeon).", "r²SCAN relaxation of the glass in the DFT code, 6 runs (115 atoms): 181 to 1,124 s each on 16 vCPUs (AMD EPYC, Intel Xeon).", "levels of the glass in the DFT code, once with HSE06 and twice with dielectric-dependent PBE0, 6 runs (115 atoms): 339 to 747 s each on 16 vCPUs (AMD EPYC, Intel Xeon).", "melt and quench of the insulator on the channel with PET-MAD, 10 runs (302 atoms): 718 to 1,752 s each on 16 vCPUs (AMD EPYC, Intel Xeon).", "r²SCAN relaxation of the stack in the DFT code, 10 runs (392 atoms): 630 to 1,550 s each on 16 vCPUs (Intel Xeon)."]}